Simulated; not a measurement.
{"formula": "BaSr3Sb2O", "space_group": "I4mm", "property": "Seebeck coefficient against doping and temperature", "of": {"carriers": "electrons"}, "method": {"name": "Boltzmann equation at a constant relaxation time, on r²SCAN's bands with spin–orbit coupling and without rVV10", "program": "The DFT code and BoltzTraP2 26.3.1", "known_error": "In our tests on 18 doped crystals with gaps under 1 eV in r²SCAN, it missed 76 measured coefficients by 24 μV/K in the median, and nine in ten by under 100. Our checks add no k-points between the lines that a note describes, so a value can occasionally be off by several times what they show, above all where many bands cross near an edge, as in a supercell."}, "notes": ["Each mass is that of one parabolic band with as many electrons and the same conductivity or Seebeck coefficient. Those are of the electrons alone, and count the undoped crystal's own among them.", "The values without an axis are for grains of all orientations side by side.", "While one sign of carrier conducts, the coefficient depends on how the relaxation time changes with energy, and not on its length. The second set of values has scattering in proportion to the density of states, which in doped crystals missed measurements by more, nearly always falling short, and sometimes had the wrong sign.", "The highest power factor is sought among the dopings of 10¹⁷ to 10²¹ per cm³ that give the coefficient the carriers' own sign, and leave the Fermi level within 0.5 eV of the gap.", "Doping only moves the Fermi level in the static crystal's bands, which is crude at 10²¹ per cm³. Phonon drag and polarons are left out, and whether the crystal can be so doped or so heated isn't calculated.", "The remaining notes are on the crystal's structure and ground state.", "Without spin–orbit coupling, a narrow gap in r²SCAN+rVV10 of a compound of Sb, Te, Hg or Tl can be too wide as well as too narrow.", "With spin–orbit coupling a gap in r²SCAN+rVV10 is usually too narrow, so it needn't be nearer the real one than the gap without."], "caution": "Some of these results are doubtful; see the notes after them.", "values": {"net_doping_per_cm3": [1e+18, 1e+19, 1e+20, 1e+21], "seebeck_coefficient_microvolt_per_K": {"300 K": [-338, -157, -46, null], "600 K": [-433, -241, -90, null], "900 K": [-480, -297, -129, null]}, "seebeck_coefficient_with_scattering_by_density_of_states_microvolt_per_K": {"300 K": [-288, -112, -14, null], "600 K": [-374, -183, -36, null], "900 K": [-421, -231, -64, null]}, "seebeck_coefficient_by_axis_microvolt_per_K": {"a": {"300 K": [-338, -157, -47, null], "600 K": [-433, -242, -92, null], "900 K": [-481, -299, -132, null]}, "c": {"300 K": [-342, -161, -41, null], "600 K": [-431, -237, -65, null], "900 K": [-470, -277, -89, null]}}, "conductivity_over_relaxation_time_1e18_per_ohm_m_s": {"300 K": [0.11, 1.1, 8.3, null], "600 K": [0.099, 0.96, 7.8, null], "900 K": [0.089, 0.85, 7.2, null]}, "conductivity_over_relaxation_time_by_axis_1e18_per_ohm_m_s": {"a": {"300 K": [0.15, 1.5, 11, null], "600 K": [0.14, 1.3, 11, null], "900 K": [0.12, 1.2, 10, null]}, "c": {"300 K": [0.028, 0.28, 2.2, null], "600 K": [0.025, 0.25, 1.9, null], "900 K": [0.022, 0.21, 1.6, null]}}, "undoped_seebeck_coefficient_microvolt_per_K": {"600 K": -155, "900 K": -147}, "undoped_seebeck_coefficient_with_scattering_by_density_of_states_microvolt_per_K": {"600 K": -512, "900 K": -379}, "undoped_seebeck_coefficient_by_axis_microvolt_per_K": {"a": {"600 K": -119, "900 K": -125}, "c": {"600 K": -760, "900 K": -503}}, "undoped_conductivity_over_relaxation_time_1e18_per_ohm_m_s": {"600 K": 0.00045, "900 K": 0.016}, "undoped_conductivity_over_relaxation_time_by_axis_1e18_per_ohm_m_s": {"a": {"600 K": 0.00064, "900 K": 0.022}, "c": {"600 K": 7.6e-05, "900 K": 0.0027}}, "undoped_carriers_of_each_sign_per_cm3": {"600 K": 2700000000000000.0, "900 K": 1.1e+17}, "fermi_level_above_the_conduction_band_bottom_eV": {"300 K": [-0.04, 0.04, 0.22, null], "600 K": [-0.13, 0.0, 0.2, null], "900 K": [-0.25, -0.07, 0.17, null]}, "conductivity_mass_in_electron_masses": {"300 K": [0.25, 0.26, 0.34, null], "600 K": [0.28, 0.29, 0.36, null], "900 K": [0.32, 0.33, 0.39, null]}, "seebeck_mass_in_electron_masses": {"300 K": [0.3, 0.3, 0.34, null], "600 K": [0.31, 0.32, 0.34, null], "900 K": [0.33, 0.33, 0.36, null]}, "highest_power_factor_over_relaxation_time_1e10_W_per_m_K2_s": {"300 K": 2.7, "600 K": 7.1, "900 K": 12}, "doping_at_that_power_factor_per_cm3": {"300 K": 1e+19, "600 K": 4e+19, "900 K": 8e+19}, "seebeck_coefficient_at_that_power_factor_microvolt_per_K": {"300 K": -136, "600 K": -141, "900 K": -146}, "gap_of_these_bands_eV": 0.93}, "structure": {"cell": {"a": 5, "c": 17.686}, "sites": [["Ba", "2a", 0, 0, 0], ["Sr", "2a", 0, 0, 0.3366], ["Sr", "4b", 0, 0.5, 0.1767], ["Sb", "2a", 0, 0, 0.5397], ["Sb", "2a", 0, 0, 0.8085], ["O", "2a", 0, 0, 0.1905]], "relaxed_in": "r²SCAN+rVV10", "starting_structure": "a calculated one, made by putting other elements into a structure from the Materials Project or the Crystallography Open Database and relaxing it with the learned potential PET-OMat"}, "ground_state": {"method": "r²SCAN+rVV10", "program": "dft", "energy_above_hull_meV_per_atom": 0, "magnetic_order": "none"}, "notes_on_the_results": {"notes": ["The undoped crystal's own electrons and holes change the coefficient by 10 μV/K or more up to 10¹⁸ per cm³ at 900 K, and the second set's often at heavier doping and lower temperature too. Those values hang on the gap, and on giving electrons and holes the same relaxation time. r²SCAN usually makes a gap too narrow. HSE06 gives these bands a gap of 1.13 eV.", "The bands have a gap of 0.93 eV, against a gap of 1.12 eV without spin–orbit coupling.", "Within 0.3 eV of their bottom, the conduction bands have minima at the zone-boundary point k = (0, 0, 1) (one valley). Here k is in the reciprocal axes of the conventional cell. Valleys with a barrier of under 15 meV between them count as one. Where two bands cross, the interpolation can make the crossing look like a valley.", "The sums count the calculated bands' states within 1.2 eV of the band edges, with BoltzTraP2's limit on the Fermi function's argument (fd._FD_XMAX) set to 60. For the second set, our script finds the mean squared velocity at each energy in bins of 0.005 meV, on up to eight randomly shifted k-meshes.", "BoltzTraP2 interpolated the bands from 162 k-points that symmetry leaves distinct, and misses further points near the edges by about 1 meV. The crystal's lattice planes lie up to 8.8 Å apart, so each k-point near a band edge was put on a line of 12 across the zone, at right angles to those planes. As a check, the sums were repeated with lines of half as many, and with a Fourier series that is smoother from one line to the next, each time with other random shifts. That changes the given tables of Seebeck coefficients and conductivities by 1% or less, with a coefficient's size taken as at least 86 μV/K and at most 500.", "The undoped values hang on the gap, and the coefficient above all on the assumption that electrons and holes have the same relaxation time. At 600 K they hold only for a perfect crystal, since a real one's defects can outnumber so few carriers. At 300 K so few carriers cross the gap that they aren't given.", "A null Seebeck coefficient at one doping is where the Fermi level would lie over 0.5 eV beyond the gap, which wasn't calculated."]}, "run_times": {"this_property": ["r²SCAN single point, 2 runs (7 atoms): 10 s (243 k-points) and 11 s (75 k-points) on 4 vCPUs (AMD EPYC).", "r²SCAN single point with band energies, 6 runs (7 atoms, 75 k-points): from 8 s (bands at 6 k-points) to 19 s (bands at 50 k-points) on 4 vCPUs (AMD EPYC), summing to 70 s.", "r²SCAN+SOC single point with band energies, 3 runs (7 atoms, 75 k-points): from 15 s (bands at 30 k-points) to 17 s (bands at 39 k-points) on 16 vCPUs (AMD EPYC), summing to 48 s.", "r²SCAN+SOC single point with band energies (7 atoms, 75 k-points, bands at 91 k-points): 1.9 min on 4 vCPUs (Intel Xeon).", "BoltzTraP2, band interpolation and Boltzmann transport, 3 runs (7 atoms, 18 bands): from 34 s to 37 s (both of those: 162 irreducible k-points) on 4 vCPUs (AMD EPYC), summing to 1.8 min.", "BoltzTraP2, band interpolation and search for valleys (7 atoms, 18 bands, 77 irreducible k-points): 3 s on 4 vCPUs (AMD EPYC).", "Together these used 34 vCPU-minutes."]}}